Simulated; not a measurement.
{"formula": "Cu2ZnGeS4", "space_group": "I-42m", "property": "point defect", "of": {"defect": "Sb on Ge's site"}, "method": {"name": "HSE06 supercell at one k-point, with the atoms held where r²SCAN left them after a search in PBEsol, and corrected for its size", "program": "VASP 6.6.1, with our DFT code for the band gap and the permittivities, our DFT code for the step to the valence-band top, and pydefect 0.10.1 for the correction", "known_error": "Twenty donors' levels were 0.13 eV from measured ones on average, but the eight deeper than 0.1 eV were 0.3 off and the worst 1.2. Any check of this hybrid's levels against measurement, here or in the notes, used r²SCAN's step from the supercell's highest filled level to the valence-band top. None was repeated with the hybrid's own step, which is used here. That step is calculated in our DFT code, and is taken to be the same in VASP."}, "notes": ["Charges from +1 to −1 were calculated, in a supercell of 48 atoms whose images lie 9.9 Å apart. There, at one mean-value k-point, away from Γ, VASP relaxed eight defect structures with PBEsol, and then, with r²SCAN, the best at each charge that the defect held. A relaxation stops, often at its first step in the second functional, once it is predicted to gain under 4 meV more in the first or 8 meV in the second, and that gain is counted. One that runs out of steps may have up to 50 meV left. The size correction (after Kumagai and Oba) uses a static permittivity of 10.0 to 10.7 by axis.", "Only the nearest neighbours are listed, so longer bonds may be left out.", "The remaining notes are on the crystal's structure and ground state.", "r²SCAN puts Cu's and Ag's filled d levels too high, so such a compound's gap is typically 0.6 to 1.1 eV too narrow, and can close."], "caution": "Some of these results are doubtful; see the notes after them.", "values": {"host_band_gap_eV": 1.64, "stable_charges": [1, 0, -1], "transition_levels": [{"charges": "+1/0", "above_valence_band_eV": 0.8, "below_conduction_band_eV": 0.84}, {"charges": "0/-1", "above_valence_band_eV": 1.25, "below_conduction_band_eV": 0.39}]}, "structure": {"cell": {"a": 5.28, "c": 10.626}, "sites": [["Cu", "4d", 0, 0.5, 0.25], ["Zn", "2a", 0, 0, 0], ["Ge", "2b", 0, 0, 0.5], ["S", "8i", 0.2422, 0.2422, 0.373]], "relaxed_in": "r²SCAN", "starting_structure": "a calculated one from the Materials Project"}, "ground_state": {"method": "r²SCAN", "program": "our DFT code", "energy_above_hull_meV_per_atom": 0, "magnetic_order": "none"}, "notes_on_the_results": {"notes": ["VASP then ran HSE06 on three of the defect's structures and on the perfect cell, with the atoms held. Those are the states that were stable in r²SCAN or might become so, and the hybrid hasn't tested any other charge. The valence-band top is the perfect cell's highest level, moved by HSE06's own step from its k-point to the true top, and the gap of 1.6 eV is HSE06's by our DFT code. The step from the perfect cell's highest filled level to the valence-band top is 0.36 eV, by two HSE06 runs in our DFT code on r²SCAN's structures: the perfect supercell at its one k-point, and the crystal's own cell on a k-mesh. Having only one k-point shifts that level, usually downwards through the exact exchange, and counting the step from it cancels that error.", "As the Fermi level rises through the gap, the defect's charge goes from +1 to 0, then −1. (+1/0) lies 0.80 eV above the valence-band top and 0.84 eV below the conduction-band bottom. (0/−1) lies 1.25 eV above the valence-band top and 0.39 eV below the conduction-band bottom.", "Counting from the valence-band top, the study from r²SCAN's energies, in the same gap, has (+1/0) at 0.74 eV; (0/−1) at 1.28 eV.", "At a charge of +1, it has 4 S at 2.42 Å, where Ge had 4 S at 2.26 Å. At a charge of 0, with one unpaired electron and 79% of the atoms' spin on four S and one Sb, it has 4 S at 2.53 Å, where Ge had 4 S at 2.26 Å. At a charge of −1, it has 4 S at 2.58 to 2.61 Å, where Ge had 4 S at 2.26 Å.", "Another form of this crystal is 5 meV per atom lower, so this one may be unstable to a distortion that this supercell can't hold."]}, "run_times": {"this_property": ["Our DFT code, r²SCAN single point (8 atoms, 75 k-points): 4 s on 4 vCPUs (AMD EPYC).", "Our DFT code, HSE06 single point with band energies (8 atoms, 5×5×5 k-mesh, bands at 1 k-point): 28 s on 16 vCPUs (AMD EPYC).", "Our DFT code, r²SCAN single point with band energies (8 atoms, 147 k-points, bands at 4 k-points): 6 s on 4 vCPUs (AMD EPYC).", "Our DFT code, r²SCAN DFPT Γ-point phonons, permittivity and Born charges with their ground state (8 atoms, 245 k-points, 2,400-point non-uniform k-mesh for the field's response in a reduced basis): 9.8 min on 16 vCPUs (AMD EPYC).", "pydefect, finite-size charge corrections, 9 runs: 2 to 3 s each on 4 vCPUs, summing to 20 s.", "Our DFT code, HSE06 single point of the perfect supercell for the step to the valence-band top (48 atoms, 1 k-point): 35 s on 16 vCPUs (Intel Xeon).", "Our DFT code, HSE06 single point with band edges for the step to the valence-band top (8 atoms, 180 k-points): 59 s on 16 vCPUs (Intel Xeon).", "Its runs, timed or not, include those on the perfect crystal, and the semilocal search for the defect's structures."]}}